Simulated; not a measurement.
{"material": "amorphous Si₄₅B₃₂Al₂₃ oxide", "nominal_atomic_percent": {"Al": 8.44, "B": 11.74, "O": 63.3, "Si": 16.51}, "how_its_cells_were_made": "The learned potential PET-MAD-S 1.6 cooled 6 melts of about 99 atoms (starting temperature 3900 to 4500 K) at 110 to 120 K/ps, with its pressure corrected to DFT's, to 45% of their starting temperature, and then to 300 K in a few ps. VASP, in r²SCAN+rVV10 without spin, then relaxed each glass's atoms and volume at 0 K. Springs kept the hot anions from pairing. So fast a quench leaves more disorder than a real glass has, and the composition may really crystallise or unmix.", "cell": "Number 4 of 6. One cell's values scatter about the glass's.", "atoms_in_the_cell": {"Al": 8, "B": 12, "O": 64, "Si": 17}, "structure": {"method": "A learned potential's quench, last relaxed in r²SCAN+rVV10 by our DFT code.", "cubic_cell_side_angstrom": 10.993, "positions_angstrom": {"Al": [[1.28, 9.37, 7.12], [4.18, 10.57, 7.42], [3.56, 7.55, 8.16], [6.72, 4.86, 0.35], [2.21, 5.03, 9.26], [10.49, 0.36, 6.7], [2.63, 5.12, 6.3], [1.71, 5.88, 1.54]], "B": [[10.63, 10.15, 2.53], [0.85, 8.14, 3.1], [10.83, 3.82, 0.84], [7.97, 3.86, 9.0], [8.24, 9.54, 7.16], [8.95, 6.68, 0.55], [8.34, 10.45, 2.93], [4.39, 10.2, 1.93], [8.77, 6.58, 2.94], [1.98, 10.81, 4.97], [3.3, 3.77, 2.33], [3.84, 5.37, 0.61]], "O": [[9.08, 10.58, 7.27], [4.74, 9.63, 3.11], [0.48, 7.92, 6.89], [6.58, 4.2, 4.47], [4.0, 0.51, 1.86], [4.51, 5.26, 5.74], [2.74, 6.01, 7.86], [2.38, 3.43, 6.03], [3.57, 7.91, 9.84], [4.44, 9.48, 0.75], [8.87, 4.88, 8.73], [4.65, 7.78, 4.88], [5.04, 5.36, 0.17], [2.69, 9.67, 4.69], [7.37, 1.66, 5.83], [6.23, 0.85, 8.06], [4.89, 10.05, 9.12], [0.18, 7.87, 4.25], [10.9, 0.11, 10.77], [8.35, 8.65, 6.14], [6.13, 1.62, 0.8], [1.66, 7.29, 2.44], [2.54, 3.38, 3.36], [8.5, 2.67, 3.64], [8.8, 1.37, 0.71], [2.97, 9.17, 7.5], [2.63, 5.65, 10.92], [9.88, 6.7, 10.51], [1.55, 1.65, 9.48], [3.43, 1.08, 7.77], [3.97, 3.02, 1.44], [8.71, 5.25, 3.25], [7.21, 9.4, 8.08], [0.23, 2.52, 0.95], [8.1, 2.74, 8.16], [5.82, 3.32, 6.97], [2.35, 10.2, 10.15], [8.42, 0.08, 4.13], [0.52, 5.08, 9.18], [0.48, 4.76, 1.54], [6.9, 4.0, 1.86], [0.76, 9.42, 2.59], [4.51, 2.66, 4.8], [6.91, 6.47, 5.8], [10.76, 0.51, 2.36], [7.68, 6.3, 0.38], [4.03, 1.51, 10.3], [10.01, 1.61, 5.64], [9.66, 6.4, 5.79], [3.12, 3.6, 8.93], [9.82, 4.12, 10.96], [0.54, 10.62, 8.2], [8.27, 7.49, 3.82], [2.35, 1.07, 4.65], [9.41, 7.01, 1.81], [9.37, 9.64, 2.54], [3.36, 5.14, 2.0], [0.88, 10.56, 5.8], [7.04, 3.88, 9.94], [4.91, 10.26, 5.86], [1.38, 5.9, 5.45], [7.31, 10.68, 2.06], [7.21, 10.72, 10.39], [5.07, 7.31, 7.42]], "Si": [[1.09, 0.13, 9.69], [0.2, 6.97, 5.61], [6.52, 10.53, 8.97], [3.09, 2.02, 9.05], [8.62, 1.55, 4.8], [3.77, 9.41, 10.29], [4.53, 1.65, 0.83], [4.31, 9.37, 4.65], [2.88, 2.59, 4.76], [6.91, 2.14, 7.28], [5.42, 3.8, 5.48], [10.4, 1.16, 0.93], [7.66, 4.02, 3.25], [10.04, 5.25, 9.78], [8.31, 7.22, 5.42], [5.35, 6.78, 5.96], [7.38, 0.62, 0.75]]}}, "density": {"method": "The volume that VASP's r²SCAN+rVV10 gave after the learned potential's quench.", "known_error": "It was 4% from the measured density (root mean square) in 45 oxide glasses and dense films.", "g_per_cm3": 2.31}, "thermal_conductivity": {"method": "Calculated by the harmonic theory of Allen and Feldman, in r²SCAN+rVV10 without spin, by our plane-wave PAW DFT code. That relaxed the cell's atoms again at its volume, to 0.003 eV/Å, and found its force constants by perturbation theory, at 500 eV and Γ. They were interpolated to 4×4×4 wavevectors, with the long-ranged forces of the Born charges. A mode's diffusivity sums its couplings to the others by the heat flux, and we gave that sum's delta function a Gaussian's standard deviation of 1.6 meV, which is four spacings of the lower half of the modes. The modes have Bose–Einstein statistics, and the structure is frozen at every temperature. Anharmonicity, the long free paths of sound waves, any electrons' heat and a film's interfaces are left out.", "known_error": "It usually reads low, and it failed its check on films. For about 55 bulk oxide glasses at room temperature, it gave a median 0.8 of the measured value, and 0.65 to 1.1 for eight in ten. About a quarter of those were measured as diffusivities, which we multiplied by our own heat capacities. For 19 oxide and nitride films the median was 0.8 too, but that range was 0.5 to 1.6, and it predicted the changes between one laboratory's films no better than assuming none. In–Zn and In–Ga–Zn oxides read 0.45 to 0.75, and no oxide of Hf or Zr could be checked. Other temperatures are nearly unchecked, and the cold values can be much lower still, as Si₃N₄'s was at 100 K.", "at_300_k_w_per_m_k": 0.809, "along_x_y_and_z_at_300_k_w_per_m_k": [0.818, 0.75, 0.858], "by_temperature_w_per_m_k": {"100 K": 0.397, "150 K": 0.552, "200 K": 0.663, "250 K": 0.746, "300 K": 0.809, "400 K": 0.895, "500 K": 0.95, "600 K": 0.987}}, "dielectric_response": {"method": "Perturbation theory in r²SCAN+rVV10 by our DFT code, on a shifted 2×2×2 mesh, with the ions' part from the harmonic modes at Γ. One soft mode can dominate that part in a cell.", "known_error": "These weren't themselves checked against measurements. In 356 oxide cells both constants were a median 2% above those of a method in VASP, whose static constant erred by about 25% against measured oxides. That one was 1.6 to 1.8 times too high for five of nine films with much La or Zr, and only 0.4 to 0.6 of the four highest measured constants, those of Nb₂O₅, SrTa₂O₆, LaLuO₃ and a bismuth borate.", "electronic_dielectric_constant": 2.28, "static_dielectric_constant": 4.59, "mean_born_charges_e": {"Al": 2.68, "B": 2.2, "O": -1.61, "Si": 3.24}}, "run_times": ["r²SCAN+rVV10 relaxation, perturbation theory with a field and Allen–Feldman sums in our DFT code (101 atoms): 368 s on 16 vCPUs (AMD EPYC)."]}